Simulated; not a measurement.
{"film": "IrAl", "face": "IrAl(110)", "precursor": "Ir(acac)(CO)2", "co_reactants": ["AlI3", "H2"], "abbreviations": {"Hacac": "acetylacetone (enol), C5H8O2", "acac": "acetylacetonate, C5H7O2"}, "about": "A calculated cycle of thermal atomic layer deposition (ALD), in growth on one face of the film itself, so it says nothing of nucleation on another material. Its values are calculated, and use a measurement only where they say so. The precursor and the process may never have been tried, and volatility wasn't calculated. * marks an adsorbed species, (g) a gas and (s) a solid. Formulas show which atoms are joined, and no multiple bonds.", "caveat": "In rev-vdW-DF2's tests of this slab with Cl, CO and an adatom, a finer k-mesh than the energies' moved an energy of adsorption by up to 0.04 eV (2.2%), a wider cell (where the site was the same) by 0.02 eV (1.0%), and more held layers by 0.08 eV (4.1%), where the percentages are of those energies' mean size.", "series": ["Thermal ALD on IrAl(110) with AlI3 and then H2, in which the metal's precursor changes", "Thermal ALD on IrAl(110) from Ir(acac)(CO)2, in which the co-reactant changes", "Thermal ALD from Ir(acac)(CO)2 and AlI3 and then H2, in which the film or its face changes"], "conditions": "Ir(acac)(CO)2 at 10 Pa for 2 s, then AlI3 at 100 Pa for 10 s, then H2 at 100 Pa for 10 s, each followed by 5 s in vacuum. Single AlI3 units are in equilibrium with larger molecules, which are taken to land as such units with no barrier.", "method": {"slab": "The slab was cut from the crystal at rev-vdW-DF2's lattice (a = 3.006 Å), and is 6.5 Å thick, with its lowest 50% of atoms held and Al and Ir outermost. In rev-vdW-DF2 it had the lowest surface energy, by only 1 to 3%, of 8 endings of 5 low-index faces that aren't polar, each in its smallest cell, at chemical potentials midway between those of the film's equilibria with its two neighbouring solids.", "dft": "Plane-wave PAW DFT in our DFT code. Each adsorbed fragment and each step was calculated alone on a slab about 11 to 14 Å wide. Learned potentials proposed poses and paths, and rev-vdW-DF2 gave the structures and the adsorbates' harmonic vibrations. r²SCAN+rVV10, optB88-vdW and RPBE are single points on those. optB88-vdW is close kin to rev-vdW-DF2, so their agreement shows little. RPBE has no dispersion, and can leave a molecule unbound on those structures, which acts as a false barrier to its landing, so its kinetics means little for bulky precursors.", "network": "The steps were listed by rule: the loss of each ligand, the scissions of small fragments, chosen transfers of H and of ligands, and the ways to volatile products. A step outside that list may be faster. A metal complex or silane that any of our cycles doses is taken only in the pose in which it lands, even where a step makes it on the face. Some have a form that is lower by 0.2 to about 2 eV, so such a step can be far too slow. A larger ligand breaks down only by the one or two routes that a rough search with the learned potential PET-MAD found easiest, and takes H in one order. That choice matters: for one Ru precursor, adding other cycles' carbon fragments cut the growth 7 to 600 times, and the precursor's own deposition thousands of times. The co-reactant by itself runs on all this cycle's steps, which depend on the precursor's ligands, so its own deposit, and whether growth counts as self-limited, can differ greatly between cycles on one face.", "rates": "Harmonic transition-state theory, on the adsorbates' own modes less a saddle's lowest, with those under 50 cm⁻¹ raised to that, and ideal gases with their full entropy. There's no tunnelling, and equivalent paths count once. Diffusion and a molecule's landing in its adsorbed state are assumed to have no barrier. An atom joins or leaves a solid, with no barrier, as a bare adatom. On a flat face a lone one usually lies well above the solid, so the last ligand may leave more easily at a real step or island. A metal atom can also do so with one of the face's O, as at a kink, and in a further run with one halogen. Either can give etching, which may or may not be real. Where DFT's layers of a compound film's own elements, or of Al or Zn, gather into islands, atoms also pass straight between those and the solids, which can speed etching as well as growth, though a step's values are a lone adatom's. Other atoms first have to leave theirs.", "simulation": "Our own mean-field rate equations, with 15 sites a nm² and nothing fitted to measurements, ran from the clean face for up to 100 cycles. Residues can go on building up for thousands, so even a growth that isn't marked as still changing may later fall, or stop. By-products never return, one with a metal, Si or B but no C or H leaves no faster than its vapour pressure in that functional allows (where it isn't also a reactant, and the calculated solids and 100 Pa of O2 can make it up; RPBE's is often many powers of ten above the others', and can give false etching), and the face keeps its structure. In a cycle, residues stay on top and block the face, and a solid that their chemical potentials favour is only noted. The precursor was also run by itself, on the steps that all its cycles on this face share, and once more with its metal's carbides, nitrides, oxides and phosphides free to grow and one atomic layer of the film within reach. Any carbon of its own can also become graphite, with no barrier, in a third such run, and in no other. In those three its own O, and its N except on a nitride, are crowded as its other fragments are. No other solid has a surface of its own, so the model can miss the growth of an oxide that ends a real window. The cycles ended sooner only where they repeated exactly, or were very slow to integrate. Any others are marked as still changing if their deposit varied by over 5% plus 0.005 atoms a nm² in the last 30, unless they swing. A swing's mean can depend on the time steps. The metal and each calculated compound of the film's two elements can grow, with no barrier to nucleation or to mixing, though a bare metal atom reaches a compound only through its pure solid, and one atomic layer of the earlier film can react in each cycle, or in the whole of a reactant's run by itself. Many windows rest on that depth. Bare foreign adatoms that are under 1e-20 a site name no solid, unless the face also holds islands of them, or bare carbon chains.", "crowding": "A fragment's binding weakens as in DFT's layers of it, or of one with the same two or more atoms other than H, and steeply beyond the densest, which a small cell can make too sharp for a large ligand. Any other, and NH3, is raised by the layer's spreading pressure times its van der Waals footprint, and if it's volatile by at most its binding. Any attraction in DFT's layers is left out, unless single atoms gather into islands. A gas with a calculated vapour pressure counts as volatile above 1e-4 Pa, a sharp switch that can itself start or stop the growth. Only this cycle's own layers lend their curves, so another cycle on this face may crowd the same fragment differently. A molecule that may lie on top of the layer takes almost no room, so one that evaporates slowly can pile up past a layer. A metal complex's saddle is raised as its reactants are, and any other by the mean of its two sides. There are no hydrogen bonds between unlike species, so NH3 and H2O are hindered too much. In 5678 of our rev-vdW-DF2 calculations of a fragment or a saddle in a layer of another, made after this rule was chosen, the mean rise was 0.52 eV, and 0.80 eV by this rule, whose mean error was 0.50 eV (77% of the rises' mean size). 40% of those layers were of O, CO, Cl or F, and 75% on pure metals. A full layer can jam, since a step's products need their whole size in it, which can give a false lack of growth. Growth can be very sensitive to those sizes: making one residue 7% smaller cut one cycle's a hundredfold, and giving fragments that differ only in H their own sizes, in place of one, moved some onsets by over 200 K, in several functionals alike. The model also assumes that H crowds only H, that bare metal atoms crowd only each other, that a co-reactant's own O, N, halogen, Si, B, Al or Zn species crowd only each other (but for O beside a halide or oxide precursor), and that all the rest crowd each other. In DFT's layers those groups do crowd each other. The assumption stands in for a real layer's defects and for reactions on top of it, so the groups' amounts can add up to more than a real face holds. One further run has a single group. Where a layer was calculated in two cells, and its lone fragment binds more strongly in the wider one than in the narrower, that gain is left out, as is any smaller repulsion."}, "checks_against_measurements": ["This model missed our pass mark against published processes (70% of each outcome right, and temperatures within 50 K, better than guessing their median and 75% in order). So did an earlier version, whose cases guided its changes. It ran at its own doses, on flat faces, and is fitted to no case, but wasn't built blind to any. Growth counted, self-limited or not, at any temperature that the paper tried, unless one foreign solid stayed favoured. The figures are rev-vdW-DF2's. Its new cases are too few for a pass. Of 6 processes that grew the metal, it grew it in 3, but all of those are just old cases with one more dose. In 6 that grew an oxide or a nitride, it grew no metal, but nothing else either. For 7 precursors, its temperatures of decomposition were a mean 219 K from the published ones (42% of the absolute temperature; +162 K with its sign), or 120 K (23%; +40 K) if their carbon can become graphite, against 85 K for guessing their median. Many of the published ones are only upper bounds, and one is disputed. On the old cases, which are no test of the changes, it grew the metal in 19 of the 24 that did (RPBE in 4, and rev-vdW-DF2 in 2 if every adsorbate crowds every other), and wrongly in 3 of the 11 that didn't. It was off by 78 K (16%; +58 K) in 18 lowest reported temperatures of growth, against 47 K for guessing, and by 267 K (50%; +255 K) in 8 of decomposition, or 126 K (24%; +37 K) with graphite, against 86 K. Temperatures outside 50 to 650 °C count as those ends, and without graphite 9 of the 15 precursors didn't decompose below 650 °C. Most of the processes that grew the metal burn the ligands of Ru, Rh or Ir, and none confirms the model's growth from a chloride, or of a silicide or an aluminide.", "Against the tabulated enthalpies of 26 whole reactions of 12 precursors (halides, carbonyls and RuO₄), for each molecule of precursor, the mean absolute error was 1.57 eV (47% of the mean size) in rev-vdW-DF2, 1.59 (47%) in r²SCAN+rVV10, 1.94 (57%) in optB88-vdW and 1.76 (52%) in RPBE. Every one was too far uphill in every method, so the methods' spread doesn't show this error. VASP repeated three of them in all but RPBE, and was a further 0.05 to 0.36 eV uphill (2% to 13% of the error). In rev-vdW-DF2, 93 differences between them of over 0.3 eV (5.1 on average) were 15% off, and 95% had the right sign. So rev-vdW-DF2 missed our pass mark (0.5 eV and 15%). For 3 that burn two precursors' ligands, the mean absolute error was 5.53 eV (8.9% of the mean size) in rev-vdW-DF2, 4.46 (7.1%) in r²SCAN+rVV10, 5.67 (9.1%) in optB88-vdW and 4.88 (7.8%) in RPBE. So rev-vdW-DF2 missed our pass mark (the same).", "Against 15 barriers of small molecules on Ru, Rh, Ir and NiAl, derived from measurements (three are those of functionals that match molecular beams, one of them RPBE), the mean absolute error was 0.41 eV (46% of the mean size) in rev-vdW-DF2, 0.50 (55%) in r²SCAN+rVV10, 0.35 (39%) in optB88-vdW and 0.16 (18%) in RPBE. On average rev-vdW-DF2 put the 7 from the gas 0.56 eV (77%) too low, the 5 splittings on the surface 0.29 eV (31%) too low and the 3 recombinations 0.28 eV (22%) too high. In rev-vdW-DF2, 29 differences between them of over 0.2 eV (0.87 on average) were 58% off, and 86% had the right sign. So rev-vdW-DF2 missed our pass mark (0.2 eV and 25%, with differences under 50% off and 85% right in sign). RPBE met it. Trends between faces are barely tested. No measured case had a halogen, a precursor or a large ligand, or was on Mo or a silicide.", "Against 9 binding energies of H, O and small molecules on Ru, Rh and Ir, derived from measurements, the mean absolute error was 0.33 eV (29% of the mean size) in rev-vdW-DF2, 0.49 (43%) in r²SCAN+rVV10, 0.33 (29%) in optB88-vdW and 0.29 (25%) in RPBE. In rev-vdW-DF2, all of them were too strong. RPBE's error is mostly that of NH₃ and two alkanes, which it binds too weakly or not at all. In rev-vdW-DF2, 7 differences between them of over 0.2 eV (0.61 on average) were 25% off, and 100% had the right sign. So rev-vdW-DF2 missed our pass mark (0.2 eV and 25%, with differences under 50% off and 85% right in sign). Trends between faces are barely tested. No measured case had a halogen, a precursor or a large ligand, or was on Mo or a compound."], "this_network": {"fragments": 84, "steps": {"with a saddle": 115, "with an estimated top": 3, "dropped, since a fragment of theirs falls apart by itself": 1, "left out for want of a value": 1}, "layers": 14, "left_out": ["AlH2(acac)* → AlH2* + acac*"]}, "how_steps_are_given": "Each functional's list is the reaction energy and the barrier (electronic, in eV), and log10 of the rate constant per second at 200, 300 and 400 °C. All are for the bare face, and count from reactants that lie apart, so crowding changes them. A rate is the constant times each reactant's coverage, and a landing's is for one site at its dose's pressure. The bonds and the prefactor are rev-vdW-DF2's, and the prefactor goes with the electronic barrier at 300 °C. The lists of fastest steps rank only scissions, chosen transfers and desorption, and not additions or most other reverse steps, which may be faster.", "cycle": {"simulation": "rev-vdW-DF2's at 275 °C", "outcome": "self-limited growth", "its last cycle's balance for each Ir atom, to two figures, without traces but with side reactions, which an endless supply of gas can make huge": "Ir(acac)(CO)2(g) + 1.9 AlI3(g) + 0.13 H2(g) → IrAl(s) + 0.92 Al(acac)I2(g) + 0.08 CH3CHCHCCH(g) + 2 CO(g) + 1.9 I2(g) + 0.16 H2O(g)", "doubt": "For its gases to leave at 275 °C, the model's crowding has to weaken their binding: I2's by at least 1.8 eV. On a real face they may stay, or react in another way.", "route": "One closed route along that cycle's net flows, for one unit of IrAl. Others run beside it, so its net reaction needn't be the balance. On balance this route takes up no H2.", "net": {"reaction": "Ir(acac)(CO)2(g) + 2 AlI3(g) → IrAl(s) + Al(acac)I2(g) + 2 CO(g) + 2 I2(g)", "electronic energy, and free energy at 200, 300 and 400 °C with each gas at 1 bar, in eV": {"rev-vdW-DF2": [0.79, -0.42, -0.65, -0.88], "r²SCAN+rVV10": [0.84, -0.38, -0.61, -0.83], "optB88-vdW": [0.88, -0.33, -0.56, -0.79], "RPBE": [1.24, 0.03, -0.2, -0.43]}, "agreement": "The functionals agree on the sign at 300 °C, where they differ by up to 0.45 eV, or 89% of its mean size.", "by_other_methods": {"about": "Enthalpy at 298 K, partly from measurement. The gases and the solid's free atoms are in each method, in Gaussians, with rev-vdW-DF2's vibrations. The atoms condense by their elements' measured enthalpies of sublimation (CRC Handbook, 2000), and a compound forms from its elements in rev-vdW-DF2. It has no spin–orbit coupling, whose lowering of a heavy atom would put deposition further downhill. No rate or simulation uses it. Against the tabulated enthalpies of 12 reductions of gaseous halides and oxides by H₂, the mean absolute error was 0.46 eV (20% of the mean size) in ωB97M-V, 0.55 (23%) in ωB97M(2) and 0.35 (15%) in CCSD(T). So ωB97M-V missed our pass mark (0.5 eV and 15%). On the 26 reactions by which the slabs' methods were checked, the mean absolute error was 0.72 eV (21% of the mean size) in ωB97M-V, 0.85 (25%) in ωB97M(2) and 0.32 (9.4%) in CCSD(T). On the 3 that burn ligands, the mean absolute error was 1.68 eV (2.7% of the mean size) in ωB97M-V, 1.68 (2.7%) in ωB97M(2) and 0.32 (2.1%) in CCSD(T) (on the 1 that gave a value). No scored case had Rh or Ir.", "enthalpy_at_25_°C_eV": {"CCSD(T)": 0.8, "ωB97M-V": 0.36, "ωB97M(2)": 1.29}}}, "doses": [{"dose": "Ir(acac)(CO)2", "sum": "Ir(acac)(CO)2(g) + 2 AlI* → IrAl(s) + Al(acac)I2(g) + 2 CO(g)", "steps": [{"step": "Ir(acac)(CO)2(g) → Ir(acac)(CO)2*", "rev-vdW-DF2": [-2.72, 0.0, 3.6, 3.6, 3.6], "r²SCAN+rVV10": [-3.15, 0.0, 3.6, 3.6, 3.6], "optB88-vdW": [-2.68, 0.0, 3.6, 3.6, 3.6], "RPBE": [-0.92, 0.0, 3.6, 3.6, 3.6]}, {"step": "Ir(acac)(CO)2* → Ir(acac)(CO)* + CO*", "rev-vdW-DF2": [-0.54, 0.53, 7.5, 8.5, 9.2], "r²SCAN+rVV10": [-0.71, 0.53, 7.5, 8.5, 9.2], "optB88-vdW": [-0.46, 0.49, 7.9, 8.8, 9.5], "RPBE": [-0.02, 0.42, 8.6, 9.4, 10.0], "bonds_at_the_saddle": "Ir–C 3.19 Å", "log10_prefactor": 13.1}, {"step": "Ir(acac)(CO)* → Ir(CO)* + acac*", "rev-vdW-DF2": [0.06, 0.86, 5.6, 7.2, 8.3], "r²SCAN+rVV10": [0.21, 1.08, 3.3, 5.3, 6.7], "optB88-vdW": [-0.01, 0.71, 7.3, 8.6, 9.5], "RPBE": [-0.08, 0.28, 11.8, 12.3, 12.7], "bonds_at_the_saddle": "Ir–O 3.54 Å", "log10_prefactor": 14.8}, {"step": "AlI* + acac* → Al(acac)I*", "note": "Its top is the highest of several saddles.", "rev-vdW-DF2": [-0.9, 0.51, 7.5, 8.5, 9.1], "r²SCAN+rVV10": [-0.94, 0.63, 6.3, 7.5, 8.3], "optB88-vdW": [-0.99, 0.46, 8.2, 9.0, 9.6], "RPBE": [-0.67, 0.64, 6.2, 7.4, 8.2], "bonds_at_the_saddle": "Al–O 2.71 Å", "log10_prefactor": 13.0}, {"step": "Ir(CO)* → Ir* + CO*", "rev-vdW-DF2": [0.16, 0.66, 5.6, 6.8, 7.7], "r²SCAN+rVV10": [0.14, 0.62, 6.0, 7.2, 8.0], "optB88-vdW": [0.18, 0.73, 4.9, 6.2, 7.2], "RPBE": [0.21, 0.85, 3.6, 5.1, 6.2], "bonds_at_the_saddle": "Ir–C 2.38 Å", "log10_prefactor": 12.6}, {"step": "AlI* → Al* + I*", "rev-vdW-DF2": [0.22, 0.58, 6.2, 7.2, 8.0], "r²SCAN+rVV10": [0.24, 0.65, 5.4, 6.6, 7.4], "optB88-vdW": [0.33, 0.61, 5.9, 7.0, 7.8], "RPBE": [0.63, 0.87, 3.1, 4.7, 5.8], "bonds_at_the_saddle": "Al–I 2.78 Å", "log10_prefactor": 12.3}, {"step": "Al(acac)I* + I* → Al(acac)I2*", "rev-vdW-DF2": [0.67, 0.76, 4.0, 5.4, 6.4], "r²SCAN+rVV10": [0.69, 0.76, 4.0, 5.4, 6.4], "optB88-vdW": [0.7, 0.83, 3.4, 4.9, 6.0], "RPBE": [0.77, 0.89, 2.7, 4.4, 5.5], "bonds_at_the_saddle": "Al–I 3.13 Å", "log10_prefactor": 12.2}, {"step": "Al(acac)I2* → Al(acac)I2(g)", "rev-vdW-DF2": [2.47, 2.47, -5.3, -0.8, 2.3], "r²SCAN+rVV10": [2.87, 2.87, -9.6, -4.4, -0.7], "optB88-vdW": [2.31, 2.31, -3.7, 0.5, 3.5], "RPBE": [0.01, 0.01, 13.0, 13.1, 13.1], "log10_prefactor": 20.9}, {"step": "CO* → CO(g)", "times": "2", "rev-vdW-DF2": [2.19, 2.19, -6.7, -2.8, -0.1], "r²SCAN+rVV10": [2.42, 2.42, -9.0, -4.7, -1.7], "optB88-vdW": [2.11, 2.11, -5.8, -2.0, 0.6], "RPBE": [1.85, 1.85, -3.1, 0.2, 2.5], "log10_prefactor": 16.5}, {"step": "Ir* → Ir(s)", "reaction_energy_eV": {"rev-vdW-DF2": -1.71, "r²SCAN+rVV10": -1.82, "optB88-vdW": -1.55, "RPBE": -1.53}}, {"step": "1/3 Ir(s) + Al* → 1/3 IrAl3(s)", "times": "3", "reaction_energy_eV": {"rev-vdW-DF2": 0.01, "r²SCAN+rVV10": -0.05, "optB88-vdW": 0.0, "RPBE": -0.2}}, {"step": "1/2 IrAl3(s) → 1/2 IrAl(s) + Al*", "times": "2", "reaction_energy_eV": {"rev-vdW-DF2": -0.5, "r²SCAN+rVV10": -0.49, "optB88-vdW": -0.49, "RPBE": -0.29}}]}, {"dose": "AlI3", "sum": "2 AlI3(g) → 2 AlI* + 2 I2(g)", "steps": [{"step": "AlI3(g) → AlI3*", "times": "2", "rev-vdW-DF2": [-3.26, 0.0, 4.6, 4.6, 4.5], "r²SCAN+rVV10": [-3.6, 0.0, 4.4, 4.6, 4.5], "optB88-vdW": [-3.19, 0.0, 4.6, 4.6, 4.5], "RPBE": [-1.97, 0.0, 4.6, 4.6, 4.5]}, {"step": "AlI3* → AlI* + 2 I*, with no saddle by assumption", "times": "2", "note": "Many starts of AlI3* fell apart as they relaxed on the learned potential PET-MAD, so the simulation lets it split and rejoin with no saddle, beside any path that has one. DFT didn't test that.", "reaction_energy_eV": {"rev-vdW-DF2": -0.53, "r²SCAN+rVV10": -0.68, "optB88-vdW": -0.4, "RPBE": -0.55}}, {"step": "2 I* → I2(g)", "times": "2", "note": "No minimum was found for I2*, whose pieces stand for it.", "rev-vdW-DF2": [3.62, 3.62, -22.3, -15.7, -11.1], "r²SCAN+rVV10": [4.08, 4.08, -27.1, -19.7, -14.6], "optB88-vdW": [3.49, 3.49, -20.9, -14.6, -10.2], "RPBE": [2.67, 2.67, -12.2, -7.4, -4.0], "log10_prefactor": 16.1}]}]}, "competing_reactions": {"fastest_steps_of_each_reactant_and_ligand": {"Ir(acac)(CO)2*": [{"step": "Ir(acac)(CO)2* → Ir(acac)(CO)* + CO*", "values": "as above"}, {"step": "Ir(acac)(CO)2* → Ir(CH3C(O)CHC(CH2)O)(CO)2* + H*", "rev-vdW-DF2": [-0.55, 0.75, 5.4, 6.5, 7.2], "r²SCAN+rVV10": [-0.6, 0.77, 5.2, 6.3, 7.1], "optB88-vdW": [-0.47, 0.84, 4.5, 5.7, 6.6], "RPBE": [0.13, 1.39, -1.4, 0.8, 2.4], "bonds_at_the_saddle": "C–H 1.51 Å", "log10_prefactor": 13.1}, {"step": "Ir(acac)(CO)2* → Ir(CO)2* + acac*", "note": "Its top is the highest of several saddles.", "rev-vdW-DF2": [-0.51, 0.95, 1.7, 3.4, 4.6], "r²SCAN+rVV10": [-0.5, 1.06, 0.6, 2.5, 3.8], "optB88-vdW": [-0.51, 0.9, 2.3, 3.9, 5.0], "RPBE": [-0.12, 1.48, -4.0, -1.3, 0.6], "bonds_at_the_saddle": "Ir–O 2.10 Å", "log10_prefactor": 11.8}, {"step": "Ir(acac)(CO)2* → Ir(acac)(CO)2(g)", "rev-vdW-DF2": [2.72, 2.72, -9.5, -4.6, -1.1], "r²SCAN+rVV10": [3.15, 3.15, -14.1, -8.4, -4.4], "optB88-vdW": [2.68, 2.68, -9.1, -4.2, -0.8], "RPBE": [0.92, 0.92, 9.6, 11.2, 12.3], "log10_prefactor": 19.3}], "AlI3*": [{"step": "AlI3* → AlI* + 2 I*, with no saddle by assumption", "values": "as above"}, {"step": "AlI3* → AlI2* + I*", "rev-vdW-DF2": [-0.03, 0.03, 12.0, 12.1, 12.1], "r²SCAN+rVV10": [-0.07, 0.01, 12.3, 12.3, 12.3], "optB88-vdW": [0.04, 0.05, 11.8, 11.9, 12.0], "RPBE": [-0.06, 0.06, 11.7, 11.9, 11.9], "bonds_at_the_saddle": "Al–I 3.28 Å", "log10_prefactor": 12.4}, {"step": "AlI3* → AlI3(g)", "rev-vdW-DF2": [3.26, 3.26, -16.5, -10.7, -6.6], "r²SCAN+rVV10": [3.6, 3.6, -20.2, -13.7, -9.2], "optB88-vdW": [3.19, 3.19, -15.7, -10.0, -6.0], "RPBE": [1.97, 1.97, -2.7, 0.7, 3.1], "log10_prefactor": 18.0}], "H2*": [{"step": "H2* → 2 H*, with no saddle by assumption", "note": "Many starts of H2* fell apart as they relaxed on the learned potential PET-MAD, so the simulation lets it split and rejoin with no saddle, beside any path that has one. DFT didn't test that.", "reaction_energy_eV": {"rev-vdW-DF2": -1.2, "r²SCAN+rVV10": -1.43, "optB88-vdW": -1.09, "RPBE": -1.04}}, {"step": "H2* → H2(g)", "rev-vdW-DF2": [0.04, 0.04, 11.7, 11.6, 11.5], "r²SCAN+rVV10": [0.04, 0.04, 11.7, 11.6, 11.5], "optB88-vdW": [0.06, 0.06, 11.5, 11.5, 11.4], "RPBE": [-0.01, 0.0, 12.2, 12.0, 11.9], "log10_prefactor": 11.9}, {"step": "H2* → 2 H*", "rev-vdW-DF2": [-1.2, 0.11, 10.2, 10.4, 10.5], "r²SCAN+rVV10": [-1.43, 0.03, 11.0, 11.0, 11.1], "optB88-vdW": [-1.09, 0.13, 10.0, 10.2, 10.3], "RPBE": [-1.04, 0.21, 9.1, 9.5, 9.8], "bonds_at_the_saddle": "H–H 0.77 Å", "log10_prefactor": 11.3}], "acac*": [{"step": "acac* → CH3CCHC(CH3)O* + O*", "rev-vdW-DF2": [-0.26, 0.33, 9.6, 10.2, 10.6], "r²SCAN+rVV10": [-0.3, 0.38, 9.1, 9.8, 10.2], "optB88-vdW": [-0.31, 0.25, 10.5, 10.9, 11.2], "RPBE": [-0.28, 0.42, 8.7, 9.4, 9.9], "bonds_at_the_saddle": "C–O 1.87 Å", "log10_prefactor": 13.1}, {"step": "acac* → CH3C(O)CHC(CH2)O* + H*", "rev-vdW-DF2": [-0.39, 0.64, 7.4, 8.4, 9.1], "r²SCAN+rVV10": [-0.47, 0.56, 8.2, 9.1, 9.7], "optB88-vdW": [-0.38, 0.67, 7.0, 8.1, 8.9], "RPBE": [-0.39, 0.62, 7.5, 8.5, 9.2], "bonds_at_the_saddle": "C–H 1.44 Å", "log10_prefactor": 14.0}], "CO*": [{"step": "CO* → CO(g)", "values": "as above"}, {"step": "CO* → C* + O*", "rev-vdW-DF2": [1.5, 2.81, -17.1, -12.0, -8.4], "r²SCAN+rVV10": [1.54, 3.0, -19.1, -13.7, -9.8], "optB88-vdW": [1.4, 2.82, -17.2, -12.1, -8.5], "RPBE": [2.09, 3.19, -21.1, -15.4, -11.3], "bonds_at_the_saddle": "C–O 1.79 Å", "log10_prefactor": 12.7}]}, "the_precursor_alone": {"about": "One dose and purge of the precursor on the clean face at 400 °C, in rev-vdW-DF2's simulation.", "gases_given_off_less_taken_up_per_nm2": {"H2(g)": 4.7, "CO(g)": 3.9, "Ir(acac)(CO)2(g)": -2.0, "CH3C(O)CHCCH2(g)": 0.079}, "left_on_each_nm2": {"O*": 3.8, "CHCCHCC*": 1.9, "Ir*": 0.063}, "one_of_its_routes": "Ir(acac)(CO)2(g) → Ir(s) + CHCCHCC* + 2 CO(g) + 5/2 H2(g) + 2 O*", "steps": [{"step": "Ir(acac)(CO)2(g) → Ir(acac)(CO)2*", "values": "as above"}, {"step": "Ir(acac)(CO)2* → Ir(acac)(CO)* + CO*", "values": "as above"}, {"step": "Ir(acac)(CO)* → Ir(CO)* + acac*", "values": "as above"}, {"step": "acac* → CH3CCHC(CH3)O* + O*", "values": "as above"}, {"step": "CH3CCHC(CH3)O* → CH3CCHCCH3* + O*", "rev-vdW-DF2": [-0.52, 0.48, 7.9, 8.7, 9.3], "r²SCAN+rVV10": [-0.55, 0.54, 7.2, 8.2, 8.9], "optB88-vdW": [-0.64, 0.41, 8.5, 9.3, 9.8], "RPBE": [-0.5, 0.62, 6.3, 7.4, 8.2], "bonds_at_the_saddle": "C–O 1.75 Å", "log10_prefactor": 12.9}, {"step": "CH3CCHCCH3* → CH3CCHCCH2* + H*", "rev-vdW-DF2": [0.3, 1.13, 2.0, 3.8, 5.1], "r²SCAN+rVV10": [0.23, 1.17, 1.6, 3.5, 4.8], "optB88-vdW": [0.42, 1.22, 1.0, 3.0, 4.4], "RPBE": [0.49, 1.3, 0.2, 2.3, 3.8], "bonds_at_the_saddle": "C–H 1.54 Å", "log10_prefactor": 13.7}, {"step": "CH3CCHCCH2* → CH3CCHCCH* + H*", "rev-vdW-DF2": [-0.34, 0.48, 9.0, 9.7, 10.2], "r²SCAN+rVV10": [-0.51, 0.48, 8.9, 9.6, 10.1], "optB88-vdW": [-0.25, 0.51, 8.6, 9.4, 9.9], "RPBE": [-0.24, 0.56, 8.1, 9.0, 9.6], "bonds_at_the_saddle": "C–H 1.55 Å", "log10_prefactor": 13.9}, {"step": "CH3CCHCCH* → CH2CCHCCH* + H*", "rev-vdW-DF2": [0.08, 0.88, 3.6, 5.0, 6.1], "r²SCAN+rVV10": [0.08, 0.93, 3.1, 4.6, 5.7], "optB88-vdW": [0.1, 0.94, 3.0, 4.5, 5.6], "RPBE": [0.25, 1.06, 1.7, 3.4, 4.7], "bonds_at_the_saddle": "C–H 1.52 Å", "log10_prefactor": 12.8}, {"step": "CH2CCHCCH* → CHCCHCCH* + H*", "rev-vdW-DF2": [-0.09, 0.53, 8.7, 9.4, 10.0], "r²SCAN+rVV10": [-0.15, 0.47, 9.3, 10.0, 10.5], "optB88-vdW": [0.01, 0.67, 7.2, 8.3, 9.0], "RPBE": [-0.05, 0.56, 8.4, 9.2, 9.8], "bonds_at_the_saddle": "C–H 1.48 Å", "log10_prefactor": 14.1}, {"step": "CHCCHCCH* → CHCCHCC* + H*", "rev-vdW-DF2": [0.14, 1.25, 1.5, 3.6, 5.2], "r²SCAN+rVV10": [0.01, 1.31, 1.0, 3.2, 4.8], "optB88-vdW": [0.19, 1.23, 1.8, 3.9, 5.3], "RPBE": [0.15, 1.25, 1.5, 3.6, 5.2], "bonds_at_the_saddle": "C–H 1.38 Å", "log10_prefactor": 14.7}, {"step": "Ir(CO)* → Ir* + CO*", "values": "as above"}, {"step": "CO* → CO(g)", "times": "2", "values": "as above"}, {"step": "2 H* → H2*, with no saddle by assumption", "times": "5/2", "note": "Many starts of H2* fell apart as they relaxed on the learned potential PET-MAD, so the simulation lets it split and rejoin with no saddle, beside any path that has one. DFT didn't test that.", "reaction_energy_eV": {"rev-vdW-DF2": 1.2, "r²SCAN+rVV10": 1.43, "optB88-vdW": 1.09, "RPBE": 1.04}}, {"step": "H2* → H2(g)", "times": "5/2", "values": "as above"}, {"step": "Ir* → Ir(s)", "values": "as above"}]}, "by_thermodynamics": {"about": "Each reactant's most favourable overall reaction by itself or with the film, whatever its rate, among the calculated solids and this network's gases, by rev-vdW-DF2's free energy at 300 °C.", "Ir(acac)(CO)2": {"reaction": "8/3 IrAl(s) + Ir(acac)(CO)2(g) → 4/3 Al2O3(s) + 11/3 Ir(s) + 21/4 C(s) + 7/4 CH4(g)", "electronic energy, and free energy at 200, 300 and 400 °C with each gas at 1 bar, in eV": {"rev-vdW-DF2": [-11.32, -10.96, -10.86, -10.76], "r²SCAN+rVV10": [-12.01, -11.65, -11.56, -11.46], "optB88-vdW": [-11.88, -11.52, -11.43, -11.33], "RPBE": [-7.73, -7.38, -7.28, -7.18]}, "agreement": "The functionals agree on the sign at 300 °C, where they differ by up to 4.28 eV, or 42% of its mean size."}, "AlI3": "none", "H2": "none"}, "decomposition_in_the_gas": {"method": "Single points in Gaussian bases in our DFT code, on PBE0-D3(BJ) structures, for the single steps that a search with the learned potential OrbMol-v2 found likeliest. Saddles have transition-state theory's rates, and bonds that break without one a ceiling, from rejoining at every collision. The rates are for 10 Pa of the vapour in 100 Pa of N2, and are forward ones alone, so less is lost where the products rejoin. Surfaces, chains and routes of several steps aren't counted, and can be far faster. Against 5 measured rates of silanes' and aluminium alkyls' eliminations at high pressure, the rates were off by a mean factor of 18.1 in ωB97M-V, 19.8 in PBE0-D3(BJ) and 86.0 in r²SCAN-D4. As free-energy barriers, in ωB97M-V, 8 differences between them of over 0.2 eV (0.68 on average) were 29% off, and 100% had the right sign. So ωB97M-V missed our pass mark (tenfold, with differences under 50% off and 85% right in sign). No transition metal's rate was checked, nor the slowing at low pressure. These rates aren't in the simulation.", "Ir(acac)(CO)2": {"fastest_at_400_°C": "Ir(acac)(CO)2 → Ir(acac)(CO) + CO", "log10 of a ceiling on the calculated channels' forward rate per second at 200, 300 and 400 °C": {"ωB97M-V": [-11.7, -6.4, -2.7], "PBE0-D3(BJ)": [-14.8, -9.0, -5.0], "r²SCAN-D4": [-15.8, -9.8, -5.7], "ωB97M(2)": [-13.8, -8.1, -4.2], "CCSD(T)": [-12.9, -7.4, -3.6]}}, "AlI3": {"fastest_at_400_°C": "AlI3 → AlI2 + I", "log10 of a ceiling on the calculated channels' forward rate per second at 200, 300 and 400 °C": {"ωB97M-V": [-21.0, -15.3, -11.3], "PBE0-D3(BJ)": [-20.9, -15.2, -11.2], "r²SCAN-D4": [-20.4, -14.8, -10.9], "ωB97M(2)": [-22.0, -16.1, -12.0], "CCSD(T)": [-21.9, -16.1, -12.0]}, "notes_on_the_results": {"doubts": ["The splitting of Al2I6 isn't counted as decomposition. In ωB97M-V, 14.1% of the formula units in 10 Pa are single AlI3 at 100 °C, and 100% at 400 °C. The total lacks their reactions with each other, and the oligomers' own channels."]}}, "H2": {"fastest_at_400_°C": "H2 → 2 H", "log10 of a ceiling on the calculated channels' forward rate per second at 200, 300 and 400 °C": {"ωB97M-V": [-39.8, -31.6, -25.8], "PBE0-D3(BJ)": [-38.0, -30.1, -24.5], "r²SCAN-D4": [-39.4, -31.3, -25.6], "ωB97M(2)": [-39.8, -31.6, -25.8], "CCSD(T)": [-40.2, -31.9, -26.1]}}}}, "simulated_growth": {"about": "Simulated every 25 °C. Growth is the metal's atoms a nm² in the last cycle, and counts from 0.15. It's unlimited, as in chemical vapour deposition, if it's over 30 or if a dose of the precursor by itself still deposits over a quarter as much after 200 to 1,900 s of it, on the shared steps, which lack any traps or routes that this cycle's add. That deposit may then still be changing, by tenfold or more. What one reactant deposits otherwise is named at about that share, and etching is a net loss of the metal. Such rates assume an endless supply of gas. Self-limited growth needn't be saturated, since the cycle may clear the residues that stop a reactant by itself. A window is where growth is self-limited, the metal's share of the deposit is within 9 at.% of the film's, the precursor doesn't go on depositing with its residues, and no foreign solid is named. One is named only if it's favoured at the end of every dose (in unlimited growth, of the precursor's), among the elements and the incomplete set of compounds, nearly all binary, that were calculated. The face also has to hold over one atom a nm² of each of its foreign elements, even if only in whole ligands, so a solid may be favoured within a window too. Of several, the one that gains most for each of its atoms is named, though another may be more stable. Wherever growth passed those tests as self-limited, up to five cycles were also run with the precursor's dose 100 times as long, and likewise with that of any co-reactant with Al or Zn. The precursor's part of a deposit is its metal, and that co-reactant's is all the rest. Unless that part was then under 4.5 atoms a nm², or under 7.5 times the usual growth, whole runs followed with the dose 10 and 100 times as long, and one that swings gives its mean. A rise from one length to the next is steep if each usual dose's length adds over 0.15 atoms a nm², and over a quarter of the usual growth. Growth doesn't count as self-limited where that part passes 45 atoms a nm² (80 for the precursor on a metal, with a co-reactant of Si or B, or with one of Al or Zn where the precursor alone deposits under 0.15) with or after a steep rise, even if it then levels off. Where the hundredfold dose gave under 45, but over 13.5 and over 22.5 times the usual growth, a dose 1,000 times as long was run too, which counts only if its own rise is steep. All those runs start from the clean face, which a longer dose can poison sooner, so a rise can be missed. The amounts are given up to 400 °C, and not for the further runs. All four functionals put every checked deposition from a halide, a carbonyl or RuO4 too far uphill, by about half of its enthalpy's mean size, so a lack of growth, or etching, may be false even where they agree.", "doubt": "Any metal from the precursor by itself grows at this compound face's rates, though it would soon cover the face, so such growth may be false. The precursor's carbon has no sink in the model's main runs, so any that stays shuts the face, and limits the growth by assumption. A lack of deposition by the precursor alone, or a window's upper end, is therefore no sign that it's stable. In the other limit, if its carbon can also become graphite with no barrier, which may be too easy, the precursor alone still stops up to 650 °C in rev-vdW-DF2. Other residues, or fragments that don't reach bare C, can still shut the face, so that is no sign of stability either. ", "rev-vdW-DF2": {"°C": [100, 150, 200, 250, 300, 350, 400], "Ir in a cycle": [0.016, 0.12, 0.29, 0.33, 0.16, 0.1, 0.091], "Al in a cycle": [0.016, 0.12, 0.29, 0.33, 0.16, 0.1, 0.091], "Ir from the precursor alone, with no sink for its carbon": [0.0086, 0, 0, 0, 0, 0, 0], "Ir from the precursor alone, if its residues can form solids, and its carbon graphite, with no barrier": [0.0086, 0, 0, 0, 0, 0, 0], "still_changing_in_the_last_cycle": "100 and 175 °C", "earlier_cycles_that_did_grow_where_the_last_doesn't,_if_ten_or_more": {"150 °C": 12}, "C left in broken ligands by its first dose": [6.8, 6.9, 10, 9.8, 9.3, 9.3, 9.4], "at_150_°C_where_the_cycles_give_no_growth": {"left_on_each_nm2": {"I*": 4.1, "H*": 2.6, "O*": 2.1, "CHCCHCC*": 1.7}, "most_limiting_step": "CO* → CO(g), in the dose and purge of Ir(acac)(CO)2. Its barrier on the bare face is 2.19 eV. Made ten times faster both ways, it raises the growth a few cycles later from 0.12 to 0.22, the most of 18 tried that pile up no residue. Over the last 20 of 200 more cycles the mean growth is 0.17 with that haste, and 0.1 without."}}, "r²SCAN+rVV10": {"outcomes": {"50 to 225 °C": "no growth of IrAl, with solid Al2O3 favoured", "250 to 275 °C": "no growth of IrAl", "300 to 400 °C": "self-limited growth", "425 °C": "no growth of IrAl", "450 to 650 °C": "self-limited growth"}, "°C": [100, 150, 200, 250, 300, 350, 400], "Ir in a cycle": [0.0053, 0.027, 0.052, 0.059, 0.76, 0.54, 0.18], "Al in a cycle": [0.0053, 0.027, 0.052, 0.059, 0.76, 0.54, 0.18], "Ir from the precursor alone, with no sink for its carbon": [0, 0, 0, 0, 0, 0, 0], "Ir from the precursor alone, if its residues can form solids, and its carbon graphite, with no barrier": [0, 0, 0, 0, 0, 0, 0], "still_changing_in_the_last_cycle": "150 and 200 to 225 °C", "earlier_cycles_that_did_grow_where_the_last_doesn't,_if_ten_or_more": {"275 °C": 21}, "C left in broken ligands by its first dose": [8.2, 8.1, 9.2, 11, 11, 11, 10], "at_275_°C_where_the_cycles_give_no_growth": {"left_on_each_nm2": {"CHCCHCC*": 3.3, "I*": 2.8, "AlI*": 1.9, "O*": 0.5}, "most_limiting_step": "AlI3* → AlI3(g), in the dose and purge of H2. Its barrier on the bare face is 3.60 eV. Made ten times faster both ways, it raises the growth a few cycles later from 0.12 to 0.55, the most of 21 tried that pile up no residue. Over the last 20 of 200 more cycles the mean growth is 0.56 with that haste, and 0.12 without."}}, "optB88-vdW": {"outcomes": {"50 to 100 °C": "no growth of IrAl, with solid Al2O3 favoured", "125 to 425 °C": "self-limited growth, with solid Al2O3 favoured", "450 °C": "self-limited growth, with solid C favoured", "475 to 650 °C": "self-limited growth"}, "°C": [100, 150, 200, 250, 300, 350, 400], "Ir in a cycle": [0.05, 0.24, 0.84, 0.94, 1.4, 0.65, 0.83], "Al in a cycle": [0.05, 0.24, 0.84, 0.94, 1.4, 0.65, 0.83], "Ir from the precursor alone, with no sink for its carbon": [0.0085, 0, 0, 0, 0, 0, 0], "Ir from the precursor alone, if its residues can form solids, and its carbon graphite, with no barrier": [0.0085, 0, 0, 0, 0, 0, 0], "still_changing_in_the_last_cycle": "125 °C", "C left in broken ligands by its first dose": [6.2, 6.8, 10, 9.9, 9.7, 9.7, 9.6], "at_100_°C_where_the_cycles_give_no_growth": {"left_on_each_nm2": {"I*": 3.8, "H*": 3.8, "O*": 1.9, "Ir(CO)2*": 1.6}, "most_limiting_step": "CO* → CO(g), in the dose and purge of Ir(acac)(CO)2. Its barrier on the bare face is 2.11 eV. Made ten times faster both ways, it raises the growth a few cycles later from 0.053 to 0.16, the most of 12 tried that pile up no residue. Over the last 20 of 200 more cycles the mean growth is 0.11 with that haste, and 0.065 without."}}, "RPBE": {"outcomes": {"50 to 200 °C": "no growth of IrAl, with solid Al2O3 favoured", "225 to 300 °C": "self-limited growth, with solid Al2O3 favoured", "325 to 600 °C": "self-limited growth", "625 °C": "unlimited growth, with solid Al2O3 favoured", "650 °C": "growth; the deposit rises steeply with a longer dose of Ir(acac)(CO)2, to several layers"}, "°C": [100, 150, 200, 250, 300, 350, 400], "Ir in a cycle": [0, 0.0097, 0.12, 0.72, 1.6, 2.1, 2.4], "Al in a cycle": [0, 0.0097, 0.12, 0.72, 1.6, 2.1, 2.4], "Ir from the precursor alone, with no sink for its carbon": [0.011, 0.0068, 0, 0, 0, 0, 0], "Ir from the precursor alone, if its residues can form solids, and its carbon graphite, with no barrier": [0.011, 0.0068, 0, 0, 0, 0, 0], "still_changing_in_the_last_cycle": "150 °C", "earlier_cycles_that_did_grow_where_the_last_doesn't,_if_ten_or_more": {"200 °C": 11}, "C left in broken ligands by its first dose": [5.9, 4.7, 5.3, 8.8, 9.1, 8.8, 7.6], "at_200_°C_where_the_cycles_give_no_growth": {"left_on_each_nm2": {"O*": 7.1, "AlI*": 3.8, "I*": 1.3, "Al(acac)*": 0.099}, "most_limiting_step": "H* + O* → OH*, in the dose and purge of H2. Its barrier on the bare face is 1.26 eV. Made ten times faster both ways, it raises the growth a few cycles later from 0.12 to 0.2, the most of 22 tried that pile up no residue. Over the last 20 of 200 more cycles the mean growth is 0.21 with that haste, and 0.12 without."}}, "rev-vdW-DF2, if every adsorbate crowds every other": {"50 to 200 °C": "no growth of IrAl, with solid Al2O3 favoured", "225 to 300 °C": "self-limited growth, with solid Al2O3 favoured", "325 to 450 °C": "self-limited growth", "475 to 500 °C": "self-limited growth, with solid C favoured", "525 to 650 °C": "self-limited growth"}, "rev-vdW-DF2, if a metal atom can join or leave the film with one halogen, as at a kink": {"50 to 150 °C": "no growth of IrAl, with solid Al2O3 favoured", "175 to 200 °C": "self-limited growth, with solid Al2O3 favoured", "225 to 300 °C": "self-limited growth", "325 to 400 °C": "no growth of IrAl", "425 °C": "self-limited growth", "450 to 475 °C": "self-limited growth, with solid C favoured", "500 to 650 °C": "self-limited growth"}}, "one_simulated_cycle": {"about": "Cycle 46 of rev-vdW-DF2's simulation at 275 °C, on each nm². Only the largest amounts are given.", "doses": [{"dose": "Ir(acac)(CO)2", "gases_given_off_less_taken_up": {"CO(g)": 2.2, "Ir(acac)(CO)2(g)": -1.1, "Al(acac)I2(g)": 0.65, "H2(g)": 0.19}, "left_after_its_purge": {"CHCCHCC*": 3.3, "I*": 3.2, "O*": 0.54, "Al(acac)*": 0.35, "AlI*": 0.3}, "change_in_solids": {"IrAl(s)": 1.1}}, {"dose": "AlI3", "gases_given_off_less_taken_up": {"AlI3(g)": -2.2, "I2(g)": 2.1, "Al(acac)I2(g)": 0.35, "H2(g)": 0.016, "[AlI3]2(g)": -0.0068}, "left_after_its_purge": {"CHCCHCC*": 3.3, "I*": 2.5, "AlI*": 2.5, "O*": 0.56}, "change_in_solids": {}}, {"dose": "H2", "gases_given_off_less_taken_up": {"H2(g)": -0.35, "H2O(g)": 0.18, "AlI3(g)": 0.088, "CH3CHCHCCH(g)": 0.087, "HI(g)": 0.016}, "left_after_its_purge": {"CHCCHCC*": 3.2, "I*": 2.5, "AlI*": 2.3, "O*": 0.39, "Al*": 0.08}, "change_in_solids": {}}]}, "simulated_window_up_to_400_°C": {"rev-vdW-DF2": "225 to 300 °C", "r²SCAN+rVV10": "300 to 400 °C", "optB88-vdW": "none", "RPBE": "325 to 400 °C", "agreement": "The functionals disagree on whether there is one.", "rev-vdW-DF2, if every adsorbate crowds every other": "325 to 400 °C", "rev-vdW-DF2, if the steps whose tops weren't found have no barrier": "225 to 300 °C", "rev-vdW-DF2, if a metal atom can join or leave the film with one halogen, as at a kink": "225 to 300 °C", "what the precursor's own deposition leaves of each window if its carbon can also become graphite with no barrier": {"rev-vdW-DF2": "225 to 300 °C", "r²SCAN+rVV10": "300 to 400 °C", "RPBE": "325 to 400 °C"}, "caveat": "Within rev-vdW-DF2's window, a long dose of the precursor by itself favours solid Al2O3. It might go on decomposing on that solid, which the model can't show, so a real window may end far lower.", "solids_within_a_cycle": "At 275 °C rev-vdW-DF2 favours solid Al2O3 after Ir(acac)(CO)2, by 1.16 eV an atom; and C after AlI3, by 0.92 eV an atom. The model keeps such atoms on top, for another dose to remove, so a real film may be less pure, or that solid.", "self-limited growth, without the window's other conditions": {"rev-vdW-DF2": "175 to 300 °C", "r²SCAN+rVV10": "300 to 400 °C", "optB88-vdW": "125 to 400 °C", "RPBE": "225 to 400 °C"}}}